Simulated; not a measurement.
{"formula": "BaLaAlSe4", "space_group": "P2_1/m", "property": "electric field gradients and quadrupole couplings", "method": {"name": "r²SCAN+rVV10", "program": "dft", "known_error": "In our tests on 74 crystals, 83 quadrupole couplings of various elements lay typically 10% from the measured ones, and within 25% four times in five, though small ones can be far off."}, "notes": ["The gradients are for atoms at rest. Vzz is the tensor's principal value of largest size. A coupling is the size of eQVzz/h, for the isotope's tabulated quadrupole moment Q (Stone, IAEA, INDC(NDS)-0833, 2021). A site's number counts its element's sites in the structure's order.", "The remaining notes are on the crystal's structure and ground state.", "The gap in r²SCAN+rVV10 is typically 20 to 30% too narrow, by our tests."], "caution": "Some of these results are doubtful; see the notes after them.", "values": {"sites": {"Ba": {"Vzz_1e21_V_per_m2": -5.38, "asymmetry": 0.28, "isotope": "137Ba", "quadrupole_coupling_size_MHz": 30.7, "highest_NQR_line_MHz": 15.6}, "La": {"Vzz_1e21_V_per_m2": 9.31, "asymmetry": 0.89, "isotope": "139La", "quadrupole_coupling_size_MHz": 46.4, "highest_NQR_line_MHz": 9.09}, "Al": {"Vzz_1e21_V_per_m2": -0.5, "asymmetry": 0.54, "Vzz_axis": "along a", "isotope": "27Al", "quadrupole_coupling_size_MHz": 1.76, "highest_NQR_line_MHz": 0.502}, "Se1": {"Vzz_1e21_V_per_m2": 10.7, "asymmetry": 0.04}, "Se2": {"Vzz_1e21_V_per_m2": 9.0, "asymmetry": 0.33}, "Se3": {"Vzz_1e21_V_per_m2": 6.2, "asymmetry": 0.41}}}, "structure": {"cell": {"a": 6.908, "b": 6.964, "c": 8.811, "beta": 107.99}, "sites": [["Ba", "2e", 0.241, 0.25, 0.4353], ["La", "2e", 0.2715, 0.25, 0.9454], ["Al", "2e", 0.7236, 0.25, 0.8129], ["Se", "2e", 0.9174, 0.25, 0.6347], ["Se", "2e", 0.9217, 0.25, 0.0836], ["Se", "4f", 0.4904, 0.5088, 0.764]], "relaxed_in": "r²SCAN+rVV10", "starting_structure": "a calculated one from the Alexandria database"}, "ground_state": {"method": "r²SCAN+rVV10", "program": "dft", "energy_above_hull_meV_per_atom": 8, "magnetic_order": "none"}, "notes_on_the_results": {"notes": ["By Löwdin's projections, Al's p orbital along the axis of Vzz holds 0.61 electrons, and the two across it 0.60 each on average. These counts move charge from anions to cations, so they compare only between sites with like neighbours, and to about 0.03 electron. In our tests an imbalance of under 0.2 electron followed the gradient poorly.", "Where the asymmetry is near 1, Vzz's sign and axis say little."]}, "run_times": {"this_property": ["r²SCAN+rVV10 single point with electric field gradients (14 atoms, 96 k-points): 11 s on 16 vCPUs (AMD EPYC).", "r²SCAN+rVV10 single point (14 atoms, 96 k-points): 17 s on 16 vCPUs (AMD EPYC).", "Together these used 7.5 vCPU-minutes."]}}